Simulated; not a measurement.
{"material": "amorphous Ga₀.₇Zr₀.₃O₁.₆₅ on Si", "family": "amorphous insulators on silicon, germanium and other cubic channels", "design": {"channel": "Si", "host": "Ga", "guest": "Zr", "share": 0.3, "nitrogen": 0}, "what": "one periodic stack of amorphous Ga₀.₇Zr₀.₃O₁.₆₅ and Si(001), with two interfaces", "formula": "Ga32Zr14O92Si88", "method": "A stack is periodic, with two abrupt interfaces on Si(001), and has no native oxide, interlayer, hydrogen or fixed charge. The insulator has just enough extra anions to take the electrons of the faces' cut bonds. The insulator was melted and quenched between the faces by the learned potential PET-MAD, with every mass set to 25 u, under restraints that keep the channel whole, its back bonds free of anions, the anions apart and the film unpolarised. Then r²SCAN relaxed it for up to about eight steps at one k-point, with the channel's inner planes held, and lined up the two sides by the potentials at their atoms. The insulator's edges are medians over 6 cells of the glass alone, which PET-MAD quenched and r²SCAN relaxed. They are from PBE0 with 1/ε∞ of exact exchange, in one snapshot of PET-MAD's zero-point and 300 K vibrations. The channel's edges are HSE06's at r²SCAN's lattice, with the valence edge raised as spin–orbit coupling raises r²SCAN's. The code is our DFT code, but for the channel's lattice and spin–orbit shift and the glass's ε∞, which are VASP's.", "check_against_measurements": {"summary": "This method failed its check, against internal photoemission from one group on 12 channels and photoemission from seven groups on silicon. Between channels, a change in the insulator's conduction edge over the channel's valence edge was 0.68 eV off (root mean square), where 0.5 was allowed and predicting no change gives 0.70. A change of insulator was 0.69 eV off for electrons, against 0.64, and 0.87 for holes, against 0.92. Without silica, both were about twice as far off as predicting no change. Against internal photoemission, the conduction edges of insulators other than silica lay 0.5 eV too low on silicon, on average, and 0.5 eV too high on germanium. Barriers for holes were 0.7 eV too high on average, and Al₂O₃'s and HfO₂'s on silicon 0.9 to 2.3 eV too high. Nine of the alloy channels weren't compared, SiGe among them. The channel's gap, which the barrier for electrons subtracts, is unchecked, as are the density, the permittivity and the bonds.", "properties": {}}, "caveats": ["The potential feels no long-range field, and it sets where the ions near the interface end up, and so the interface's dipole. Melting eight pairs again in r²SCAN moved their mean barriers by up to 0.7 eV, and the standard errors leave that out.", "A stack has a gap if r²SCAN gives it over 0.3 eV at its one k-point. The others are averaged in, and the mean is unsound if they are the majority.", "By our own rule, a cell is partly crystallised if its cations' strongest Bragg peak is over half a perfect crystal's. Glassy ones have 0.15 to 0.4 of it, and some lie between.", "The hybrid's gaps of these glasses can miss those of real films by about 2 eV either way. Silica's is 9.9 eV against a measured 8.9 (Afanas'ev and Stesmans, 2000)."], "this_stack": {"electron_barrier_ev": 0.398, "hole_barrier_ev": 3.786, "r2scan_gap_at_one_k_point_ev": 0.764}, "mean_of_all_stacks": {"electron_barrier_ev": 0.064, "hole_barrier_ev": 4.121, "percent_with_a_gap": 60.0}, "partly_crystallised": false, "strongest_bragg_peak_of_the_cations": 0.225, "mean_atom_of_the_channel_faces": {"bonds_to_insulator_anions": 2.0, "bonds_to_insulator_cations": 0.0, "bonds_along_the_face": 0.0, "share_with_under_four_bonds": 0.0}, "largest_force_left_ev_angstrom": 0.075, "quench_ps": 14.7, "structure_from_learned_potential": {"lattice_angstrom": [[10.88, 0.0, 0.0], [0.0, 10.88, 0.0], [0.0, 0.0, 30.439]], "sites_fractional": [["Si", 0.0311, 0.0403, 0.4483], ["Si", 0.2459, 0.2369, 0.4439], ["Si", 0.9787, 0.4705, 0.4512], ["Si", 0.2528, 0.7703, 0.4528], ["Si", 0.4595, 0.9773, 0.4466], ["Si", 0.7799, 0.2577, 0.445], ["Si", 0.5219, 0.5346, 0.4522], ["Si", 0.7404, 0.7294, 0.4439], ["Si", 0.1252, 0.3759, 0.4034], ["Si", 0.3705, 0.1189, 0.398], ["Si", 0.1205, 0.8781, 0.4053], ["Si", 0.3687, 0.6287, 0.4072], ["Si", 0.6218, 0.3732, 0.4082], ["Si", 0.8866, 0.1281, 0.3986], ["Si", 0.6231, 0.8781, 0.4054], ["Si", 0.8775, 0.6141, 0.4021], ["Si", 0.0059, 0.2555, 0.3555], ["Si", 0.2436, 0.9946, 0.3562], ["Si", 0.9987, 0.7491, 0.3594], ["Si", 0.251, 0.5019, 0.3596], ["Si", 0.5013, 0.2507, 0.359], ["Si", 0.7498, 1.0, 0.3589], ["Si", 0.4986, 0.7505, 0.3596], ["Si", 0.746, 0.4944, 0.3586], ["Si", 0.125, 0.125, 0.3127], ["Si", 0.375, 0.375, 0.3127], ["Si", 0.125, 0.625, 0.3127], ["Si", 0.375, 0.875, 0.3127], ["Si", 0.625, 0.125, 0.3127], ["Si", 0.875, 0.375, 0.3127], ["Si", 0.625, 0.625, 0.3127], ["Si", 0.875, 0.875, 0.3127], ["Si", 0.0, 0.0, 0.2681], ["Si", 0.25, 0.25, 0.2681], ["Si", 0.0, 0.5, 0.2681], ["Si", 0.25, 0.75, 0.2681], ["Si", 0.5, 0.0, 0.2681], ["Si", 0.75, 0.25, 0.2681], ["Si", 0.5, 0.5, 0.2681], ["Si", 0.75, 0.75, 0.2681], ["Si", 0.125, 0.375, 0.2234], ["Si", 0.375, 0.125, 0.2234], ["Si", 0.125, 0.875, 0.2234], ["Si", 0.375, 0.625, 0.2234], ["Si", 0.625, 0.375, 0.2234], ["Si", 0.875, 0.125, 0.2234], ["Si", 0.625, 0.875, 0.2234], ["Si", 0.875, 0.625, 0.2234], ["Si", 0.0, 0.25, 0.1787], ["Si", 0.25, 0.0, 0.1787], ["Si", 0.0, 0.75, 0.1787], ["Si", 0.25, 0.5, 0.1787], ["Si", 0.5, 0.25, 0.1787], ["Si", 0.75, 0.0, 0.1787], ["Si", 0.5, 0.75, 0.1787], ["Si", 0.75, 0.5, 0.1787], ["Si", 0.125, 0.125, 0.134], ["Si", 0.375, 0.375, 0.134], ["Si", 0.125, 0.625, 0.134], ["Si", 0.375, 0.875, 0.134], ["Si", 0.625, 0.125, 0.134], ["Si", 0.875, 0.375, 0.134], ["Si", 0.625, 0.625, 0.134], ["Si", 0.875, 0.875, 0.134], ["Si", 0.0056, 0.9937, 0.0874], ["Si", 0.2545, 0.2444, 0.0878], ["Si", 0.9979, 0.5013, 0.0906], ["Si", 0.2516, 0.7504, 0.0883], ["Si", 0.4965, 0.0011, 0.0894], ["Si", 0.7484, 0.2524, 0.0901], ["Si", 0.5041, 0.4976, 0.0867], ["Si", 0.7531, 0.7461, 0.0872], ["Si", 0.1215, 0.3724, 0.049], ["Si", 0.3769, 0.1188, 0.0388], ["Si", 0.1284, 0.8658, 0.0383], ["Si", 0.3796, 0.6283, 0.044], ["Si", 0.6305, 0.3711, 0.0399], ["Si", 0.8741, 0.124, 0.0488], ["Si", 0.6201, 0.8736, 0.0468], ["Si", 0.8811, 0.6192, 0.0406], ["Si", 0.9854, 0.2593, 0.0048], ["Si", 0.2755, 0.9673, 0.9925], ["Si", 0.0358, 0.7057, 0.9936], ["Si", 0.2394, 0.5042, 0.0065], ["Si", 0.5352, 0.2152, 0.9963], ["Si", 0.7389, 0.0092, 0.0061], ["Si", 0.4894, 0.769, 0.9973], ["Si", 0.7844, 0.4699, 0.9951], ["O", 0.4966, 0.0334, 0.8965], ["Ga", 0.9498, 0.2411, 0.6139], ["O", 0.5527, 0.0558, 0.8047], ["Ga", 0.0878, 0.6356, 0.5333], ["O", 0.0361, 0.5148, 0.497], ["Ga", 0.054, 0.8534, 0.7453], ["O", 0.0544, 0.2059, 0.6621], ["Ga", 0.6828, 0.8295, 0.6614], ["O", 0.4482, 0.558, 0.9099], ["O", 0.7093, 0.112, 0.8791], ["O", 0.3426, 0.3483, 0.5775], ["Ga", 0.7705, 0.8866, 0.7622], ["Zr", 0.8589, 0.0618, 0.5444], ["O", 0.5319, 0.2239, 0.6419], ["Ga", 0.5505, 0.9011, 0.5766], ["Zr", 0.5927, 0.6607, 0.8937], ["Ga", 0.8718, 0.8523, 0.9244], ["O", 0.2969, 0.0137, 0.8335], ["O", 0.2683, 0.7567, 0.8782], ["Ga", 0.5613, 0.1887, 0.8937], ["O", 0.7178, 0.4065, 0.6222], ["O", 0.0806, 0.9514, 0.7919], ["Zr", 0.197, 0.2299, 0.7021], ["O", 0.9771, 0.0758, 0.5936], ["Ga", 0.0849, 0.0905, 0.9203], ["Zr", 0.1298, 0.1409, 0.805], ["O", 0.0931, 0.3359, 0.8123], ["Ga", 0.7196, 0.3664, 0.5614], ["Ga", 0.825, 0.462, 0.8941], ["O", 0.9464, 0.6739, 0.5675], ["O", 0.6904, 0.5123, 0.8624], ["O", 0.8188, 0.1856, 0.6527], ["Ga", 0.5993, 0.1392, 0.5163], ["O", 0.7797, 0.0505, 0.7426], ["O", 0.3962, 0.8401, 0.578], ["O", 0.4885, 0.4417, 0.6792], ["O", 0.1569, 0.8615, 0.6211], ["O", 0.7312, 0.5377, 0.554], ["O", 0.2673, 0.1169, 0.7553], ["O", 0.7174, 0.2997, 0.7214], ["Ga", 0.4847, 0.6097, 0.6617], ["O", 0.8325, 0.9197, 0.6674], ["Ga", 0.5983, 0.414, 0.8197], ["O", 0.6561, 0.0287, 0.5569], ["O", 0.4862, 0.5615, 0.6033], ["O", 0.9939, 0.7388, 0.9424], ["O", 0.4799, 0.0547, 0.4913], ["O", 0.1436, 0.6025, 0.9808], ["Ga", 0.7994, 0.7442, 0.5433], ["Ga", 0.4149, 0.3639, 0.5261], ["O", 0.0031, 0.7713, 0.8515], ["O", 0.5773, 0.2983, 0.5362], ["Zr", 0.9548, 0.844, 0.6234], ["O", 0.7193, 0.2805, 0.8076], ["Ga", 0.0684, 0.3536, 0.8739], ["O", 0.7522, 0.5196, 0.9456], ["O", 0.4818, 0.5175, 0.5066], ["O", 0.657, 0.5247, 0.771], ["Ga", 0.3022, 0.7299, 0.7231], ["O", 0.1425, 0.1372, 0.4616], ["O", 0.6409, 0.1103, 0.9849], ["Zr", 0.9156, 0.0953, 0.6998], ["O", 0.8569, 0.8889, 0.5693], ["O", 0.8202, 0.7734, 0.4854], ["O", 0.1336, 0.7076, 0.7362], ["O", 0.8726, 0.3662, 0.4635], ["Zr", 0.3971, 0.99, 0.7707], ["O", 0.2289, 0.0004, 0.9404], ["O", 0.3128, 0.6625, 0.6606], ["O", 0.9536, 0.1141, 0.8265], ["O", 0.8029, 0.9235, 0.8207], ["Ga", 0.7811, 0.4521, 0.7404], ["O", 0.0897, 0.4967, 0.7026], ["O", 0.8881, 0.3624, 0.9853], ["O", 0.586, 0.7172, 0.692], ["Ga", 0.4218, 0.4251, 0.7362], ["O", 0.3055, 0.1032, 0.662], ["Zr", 0.8436, 0.5555, 0.6214], ["O", 0.9922, 0.4228, 0.6148], ["O", 0.9764, 0.9734, 0.8994], ["O", 0.2592, 0.3738, 0.7448], ["Ga", 0.2157, 0.958, 0.6661], ["O", 0.8215, 0.5378, 0.6886], ["Ga", 0.568, 0.6042, 0.554], ["Ga", 0.4799, 0.073, 0.6659], ["Ga", 0.9643, 0.9355, 0.8381], ["Ga", 0.6828, 0.2852, 0.6623], ["O", 0.4966, 0.2594, 0.9462], ["Ga", 0.8231, 0.201, 0.8459], ["Zr", 0.1177, 0.4804, 0.7723], ["O", 0.1939, 0.5945, 0.8183], ["O", 0.5683, 0.7194, 0.957], ["Zr", 0.3474, 0.9292, 0.8876], ["O", 0.2591, 0.3669, 0.6568], ["O", 0.7341, 0.8053, 0.8932], ["O", 0.1896, 0.6158, 0.5833], ["O", 0.3538, 0.8033, 0.7817], ["O", 0.8221, 0.9305, 0.9733], ["O", 0.9804, 0.5165, 0.8805], ["O", 0.626, 0.763, 0.5497], ["Ga", 0.4184, 0.3573, 0.6296], ["O", 0.5669, 0.9425, 0.6385], ["O", 0.3261, 0.894, 0.7066], ["Zr", 0.3732, 0.4026, 0.9128], ["O", 0.412, 0.5998, 0.7406], ["O", 0.8954, 0.3069, 0.8859], ["O", 0.62, 0.8209, 0.7779], ["O", 0.0576, 0.1868, 0.9669], ["O", 0.0433, 0.1837, 0.7432], ["O", 0.9969, 0.6689, 0.6523], ["Zr", 0.1448, 0.5062, 0.6405], ["Ga", 0.5594, 0.665, 0.7684], ["O", 0.143, 0.1899, 0.8764], ["O", 0.3309, 0.3062, 0.4797], ["Zr", 0.6369, 0.9433, 0.8522], ["O", 0.8449, 0.255, 0.5625], ["O", 0.3833, 0.8671, 0.9766], ["O", 0.6323, 0.6333, 0.4608], ["O", 0.0589, 0.9559, 0.6942], ["O", 0.4996, 0.8177, 0.8675], ["O", 0.7446, 0.1649, 0.4862], ["O", 0.9617, 0.0136, 0.4939], ["O", 0.5014, 0.325, 0.8652], ["O", 0.5069, 0.3271, 0.7737], ["O", 0.5172, 0.0854, 0.7245], ["Zr", 0.1018, 0.6548, 0.8799], ["Ga", 0.3417, 0.687, 0.8266], ["O", 0.9319, 0.5132, 0.7646], ["Ga", 0.2822, 0.7491, 0.6043], ["O", 0.2059, 0.4439, 0.8919], ["Ga", 0.6239, 0.1875, 0.7632], ["O", 0.77, 0.726, 0.6232], ["O", 0.4931, 0.6081, 0.8254], ["O", 0.3174, 0.4132, 0.9757], ["Ga", 0.9599, 0.6256, 0.7131], ["O", 0.1861, 0.73, 0.4978], ["O", 0.8974, 0.7813, 0.7419], ["O", 0.3655, 0.8678, 0.4621]]}, "structure_after_r2scan": {"lattice_angstrom": [[10.88, 0.0, 0.0], [0.0, 10.88, 0.0], [0.0, 0.0, 30.439]], "sites_fractional": [["Si", 0.0302, 0.0412, 0.4466], ["Si", 0.2449, 0.2361, 0.4441], ["Si", 0.9798, 0.4732, 0.4499], ["Si", 0.2561, 0.7698, 0.4515], ["Si", 0.4614, 0.9763, 0.4454], ["Si", 0.7815, 0.2617, 0.4439], ["Si", 0.5243, 0.5364, 0.4508], ["Si", 0.7421, 0.7302, 0.4435], ["Si", 0.1268, 0.3769, 0.4038], ["Si", 0.371, 0.1196, 0.3984], ["Si", 0.1205, 0.878, 0.4056], ["Si", 0.3704, 0.6288, 0.4064], ["Si", 0.6214, 0.3732, 0.4082], ["Si", 0.8864, 0.13, 0.398], ["Si", 0.6254, 0.8792, 0.4057], ["Si", 0.878, 0.616, 0.4018], ["Si", 0.0071, 0.2568, 0.3554], ["Si", 0.2438, 0.9951, 0.3563], ["Si", 0.9998, 0.7498, 0.3588], ["Si", 0.2515, 0.5019, 0.3591], ["Si", 0.501, 0.2505, 0.3586], ["Si", 0.7506, 0.0008, 0.3585], ["Si", 0.5002, 0.7517, 0.3594], ["Si", 0.7467, 0.4953, 0.3583], ["Si", 0.125, 0.125, 0.3127], ["Si", 0.375, 0.375, 0.3127], ["Si", 0.125, 0.625, 0.3127], ["Si", 0.375, 0.875, 0.3127], ["Si", 0.625, 0.125, 0.3127], ["Si", 0.875, 0.375, 0.3127], ["Si", 0.625, 0.625, 0.3127], ["Si", 0.875, 0.875, 0.3127], ["Si", 0.0, 0.0, 0.2681], ["Si", 0.25, 0.25, 0.2681], ["Si", 0.0, 0.5, 0.2681], ["Si", 0.25, 0.75, 0.2681], ["Si", 0.5, 0.0, 0.2681], ["Si", 0.75, 0.25, 0.2681], ["Si", 0.5, 0.5, 0.2681], ["Si", 0.75, 0.75, 0.2681], ["Si", 0.125, 0.375, 0.2234], ["Si", 0.375, 0.125, 0.2234], ["Si", 0.125, 0.875, 0.2234], ["Si", 0.375, 0.625, 0.2234], ["Si", 0.625, 0.375, 0.2234], ["Si", 0.875, 0.125, 0.2234], ["Si", 0.625, 0.875, 0.2234], ["Si", 0.875, 0.625, 0.2234], ["Si", 0.0, 0.25, 0.1787], ["Si", 0.25, 0.0, 0.1787], ["Si", 0.0, 0.75, 0.1787], ["Si", 0.25, 0.5, 0.1787], ["Si", 0.5, 0.25, 0.1787], ["Si", 0.75, 0.0, 0.1787], ["Si", 0.5, 0.75, 0.1787], ["Si", 0.75, 0.5, 0.1787], ["Si", 0.125, 0.125, 0.134], ["Si", 0.375, 0.375, 0.134], ["Si", 0.125, 0.625, 0.134], ["Si", 0.375, 0.875, 0.134], ["Si", 0.625, 0.125, 0.134], ["Si", 0.875, 0.375, 0.134], ["Si", 0.625, 0.625, 0.134], ["Si", 0.875, 0.875, 0.134], ["Si", 0.0037, 0.996, 0.0876], ["Si", 0.2523, 0.2462, 0.0878], ["Si", 0.997, 0.5017, 0.0905], ["Si", 0.2502, 0.7517, 0.0888], ["Si", 0.4956, 0.0021, 0.0896], ["Si", 0.7477, 0.2539, 0.0901], ["Si", 0.5024, 0.4993, 0.0873], ["Si", 0.7518, 0.7479, 0.0875], ["Si", 0.1197, 0.3737, 0.0482], ["Si", 0.375, 0.1207, 0.039], ["Si", 0.1262, 0.8676, 0.0386], ["Si", 0.3776, 0.6302, 0.0447], ["Si", 0.6278, 0.374, 0.0402], ["Si", 0.8743, 0.1276, 0.0484], ["Si", 0.6201, 0.8765, 0.047], ["Si", 0.8787, 0.6214, 0.0407], ["Si", 0.9819, 0.2642, 0.0037], ["Si", 0.2749, 0.968, 0.9938], ["Si", 0.0349, 0.7069, 0.9947], ["Si", 0.2377, 0.5077, 0.0071], ["Si", 0.5335, 0.2168, 0.9975], ["Si", 0.7377, 0.0141, 0.0067], ["Si", 0.4871, 0.7712, 0.9995], ["Si", 0.7808, 0.4733, 0.9957], ["O", 0.4943, 0.0317, 0.8977], ["Ga", 0.9513, 0.2432, 0.6133], ["O", 0.549, 0.0538, 0.8058], ["Ga", 0.0915, 0.6363, 0.5322], ["O", 0.0363, 0.517, 0.4962], ["Ga", 0.0537, 0.8493, 0.7457], ["O", 0.0554, 0.2, 0.6615], ["Ga", 0.6907, 0.8277, 0.6583], ["O", 0.4424, 0.561, 0.9103], ["O", 0.7054, 0.1111, 0.8792], ["O", 0.3567, 0.3798, 0.5796], ["Ga", 0.7691, 0.8757, 0.7628], ["Zr", 0.8607, 0.0671, 0.5427], ["O", 0.5291, 0.217, 0.6439], ["Ga", 0.5504, 0.9088, 0.5757], ["Zr", 0.5922, 0.6578, 0.8981], ["Ga", 0.8697, 0.8542, 0.9259], ["O", 0.2996, 0.0049, 0.8354], ["O", 0.2635, 0.7535, 0.8794], ["Ga", 0.5582, 0.1877, 0.8956], ["O", 0.7075, 0.4056, 0.6228], ["O", 0.0766, 0.9467, 0.793], ["Zr", 0.1938, 0.2219, 0.7026], ["O", 0.9849, 0.0897, 0.5886], ["Ga", 0.0814, 0.0894, 0.9208], ["Zr", 0.1222, 0.1381, 0.8049], ["O", 0.0875, 0.3338, 0.812], ["Ga", 0.7112, 0.3657, 0.5615], ["Ga", 0.8218, 0.4608, 0.8953], ["O", 0.9487, 0.675, 0.5669], ["O", 0.687, 0.5123, 0.8637], ["O", 0.8211, 0.1866, 0.6532], ["Ga", 0.6004, 0.1396, 0.5144], ["O", 0.7898, 0.0308, 0.7393], ["O", 0.3899, 0.8713, 0.583], ["O", 0.4813, 0.4452, 0.6763], ["O", 0.161, 0.8504, 0.6208], ["O", 0.7215, 0.5375, 0.5557], ["O", 0.2645, 0.1127, 0.7573], ["O", 0.7053, 0.2989, 0.7218], ["Ga", 0.4815, 0.6145, 0.6608], ["O", 0.8451, 0.9114, 0.6633], ["Ga", 0.5915, 0.4178, 0.8215], ["O", 0.6589, 0.0329, 0.5561], ["O", 0.4653, 0.6231, 0.5995], ["O", 0.9917, 0.7405, 0.9432], ["O", 0.4817, 0.0524, 0.4908], ["O", 0.1421, 0.6045, 0.9802], ["Ga", 0.8007, 0.7522, 0.5436], ["Ga", 0.4142, 0.3677, 0.5256], ["O", 0.9955, 0.7676, 0.8527], ["O", 0.5721, 0.2962, 0.5359], ["Zr", 0.9665, 0.8317, 0.6201], ["O", 0.7095, 0.2799, 0.8078], ["Ga", 0.0646, 0.3503, 0.874], ["O", 0.7459, 0.5231, 0.9458], ["O", 0.4813, 0.5203, 0.5053], ["O", 0.656, 0.5232, 0.7721], ["Ga", 0.3011, 0.7268, 0.724], ["O", 0.1407, 0.1371, 0.4613], ["O", 0.6398, 0.1139, 0.9844], ["Zr", 0.9181, 0.0842, 0.6978], ["O", 0.8665, 0.8938, 0.5683], ["O", 0.8224, 0.7718, 0.4855], ["O", 0.1336, 0.7033, 0.7372], ["O", 0.8732, 0.3698, 0.4629], ["Zr", 0.3935, 0.9848, 0.773], ["O", 0.2259, 0.0021, 0.9417], ["O", 0.3073, 0.6582, 0.6621], ["O", 0.9442, 0.1105, 0.8246], ["O", 0.7972, 0.917, 0.821], ["Ga", 0.7766, 0.4486, 0.7404], ["O", 0.0876, 0.4946, 0.7023], ["O", 0.884, 0.3666, 0.9838], ["O", 0.5923, 0.7165, 0.688], ["Ga", 0.4167, 0.4279, 0.7347], ["O", 0.3069, 0.0968, 0.6627], ["Zr", 0.8395, 0.5509, 0.6207], ["O", 0.991, 0.4217, 0.615], ["O", 0.9739, 0.9727, 0.8992], ["O", 0.2564, 0.3729, 0.744], ["Ga", 0.2222, 0.9477, 0.6647], ["O", 0.8178, 0.5338, 0.6881], ["Ga", 0.5653, 0.6146, 0.5511], ["Ga", 0.4801, 0.0637, 0.6678], ["Ga", 0.9584, 0.9324, 0.8385], ["Ga", 0.6823, 0.2803, 0.6622], ["O", 0.4929, 0.2604, 0.9471], ["Ga", 0.8166, 0.1997, 0.8451], ["Zr", 0.1152, 0.4782, 0.7724], ["O", 0.1888, 0.5902, 0.8193], ["O", 0.5679, 0.7172, 0.9599], ["Zr", 0.3461, 0.9245, 0.8905], ["O", 0.2527, 0.3584, 0.6567], ["O", 0.7311, 0.8077, 0.8952], ["O", 0.1906, 0.6152, 0.5832], ["O", 0.3505, 0.7972, 0.7832], ["O", 0.8226, 0.9392, 0.9731], ["O", 0.9782, 0.514, 0.8823], ["O", 0.626, 0.773, 0.5475], ["Ga", 0.4112, 0.3409, 0.6326], ["O", 0.5775, 0.9466, 0.6384], ["O", 0.3314, 0.8891, 0.7072], ["Zr", 0.3704, 0.4028, 0.9141], ["O", 0.4162, 0.6005, 0.7392], ["O", 0.8898, 0.3061, 0.8843], ["O", 0.6154, 0.8164, 0.777], ["O", 0.0519, 0.1969, 0.9637], ["O", 0.0411, 0.1799, 0.7428], ["O", 0.9953, 0.6602, 0.6515], ["Zr", 0.1453, 0.5068, 0.6402], ["Ga", 0.5564, 0.6609, 0.7714], ["O", 0.136, 0.1845, 0.8749], ["O", 0.3236, 0.3028, 0.4827], ["Zr", 0.6342, 0.9415, 0.8545], ["O", 0.8388, 0.2594, 0.5632], ["O", 0.3824, 0.8682, 0.9764], ["O", 0.6336, 0.635, 0.4615], ["O", 0.0683, 0.9525, 0.6954], ["O", 0.4986, 0.8138, 0.8697], ["O", 0.7464, 0.1708, 0.486], ["O", 0.9592, 0.0133, 0.4921], ["O", 0.5002, 0.325, 0.8664], ["O", 0.4964, 0.3326, 0.7747], ["O", 0.5132, 0.0854, 0.7264], ["Zr", 0.095, 0.6555, 0.8826], ["Ga", 0.3355, 0.6817, 0.8286], ["O", 0.9283, 0.5064, 0.7641], ["Ga", 0.3037, 0.7379, 0.6016], ["O", 0.2031, 0.4361, 0.8923], ["Ga", 0.6059, 0.1948, 0.7651], ["O", 0.7711, 0.7226, 0.6189], ["O", 0.4865, 0.601, 0.8257], ["O", 0.317, 0.4167, 0.9763], ["Ga", 0.9573, 0.6198, 0.7127], ["O", 0.1945, 0.7284, 0.4978], ["O", 0.8983, 0.7737, 0.7414], ["O", 0.3688, 0.8667, 0.4615]]}, "definitions": "The barrier for holes is the channel's valence edge less the insulator's, and that for electrons is the insulator's conduction edge less the channel's. By our own rule, the glass's valence edge passes over one filled level for every 20 anions, which in oxides usually puts it 0.2 to 0.7 eV under the highest, and with nitrogen can put it further. Its conduction edge passes over up to as many empty levels that are spread over fewer than ten atoms.", "run_times": ["r²SCAN and HSE06 on the channel's crystal in our DFT code (8 atoms): 26 s on 16 vCPUs (Intel Xeon).", "melt, quench and vibrations of the glass with PET-MAD, 6 runs (114 atoms): 2,698 to 2,878 s each on 4 vCPUs (AMD EPYC).", "r²SCAN relaxation of the glass in our DFT code, 6 runs (114 atoms): 90 to 799 s each on 16 vCPUs (AMD EPYC, Intel Xeon).", "levels of the glass in our DFT code, once with HSE06 and twice with dielectric-dependent PBE0, 6 runs (114 atoms): 331 to 737 s each on 16 vCPUs (AMD EPYC, Intel Xeon).", "melt and quench of the insulator on the channel with PET-MAD, 10 runs (226 atoms): 751 to 1,454 s each on 16 vCPUs (AMD EPYC, Intel Xeon).", "r²SCAN relaxation of the stack in our DFT code, 10 runs (226 atoms): 210 to 406 s each on 16 vCPUs (AMD EPYC, Intel Xeon)."]}